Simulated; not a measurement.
{"formula": "GaZr2(PO4)3", "space_group": "R-3c", "property": "surface energy and band edges", "of": {"face": "(0 1 -1 2)", "termination": "half a plane of GaO2, with PO2 at 1.35 Å beneath it as cut"}, "method": {"name": "r²SCAN on a slab, with HSE06 for the band edges that are marked so", "program": "dft", "known_error": "In our tests on ten faces, ionisation energies were on average 0.4 eV off in HSE06 and 0.8 in r²SCAN, and up to 1.1 and 1.7 too low (MgO), and seven faces' affinities 0.3 and 0.4 eV off on average, and up to 0.9 and 1.2; the surface energy is untested."}, "notes": ["The band edges are the crystal's own, and leave out the face's states in the gap.", "The cut leaves half of one plane on each side, and a face that ends in a whole plane can have very different values.", "The cut breaks 7.2 Ga–O (2.77 Å) and 4.8 Zr–O (2.09 Å) bonds per nm², for the two new faces together.", "The slab is bare and stoichiometric. A learned potential (PET-OMat) chose its cut and starting positions, from which r²SCAN relaxed it, with its middle held. A reconstruction may have been missed.", "The remaining notes are on the crystal's structure and ground state.", "The gap in r²SCAN is typically 20 to 30% too narrow, by our tests."], "caution": "Some of these results are doubtful; see the notes after them.", "values": {"surface_energy_J_per_m2": 0.66, "ionisation_energy_eV": 7.6, "electron_affinity_eV": 2.77, "ionisation_energy_hse06_eV": 8.12, "electron_affinity_hse06_eV": 2.39, "gap_at_face_eV": 4.05, "filled_surface_states_above_valence_top_eV": 0.78, "tensile_surface_stress_averaged_over_directions_N_per_m": 1.1, "outer_atoms_move_out_from_slab_middle_A": {"O": -0.02, "Ga": 0.55}}, "structure": {"cell": {"a": 8.8, "c": 23.79}, "sites": [["Ga", "6b", 0, 0, 0], ["Zr", "12c", 0, 0, 0.1486], ["P", "18e", 0.2879, 0, 0.25], ["O", "36f", 0.0255, 0.1977, 0.906], ["O", "36f", 0.0357, 0.2077, 0.1981]], "relaxed_in": "r²SCAN", "starting_structure": "a calculated one from the Materials Project", "slab": {"atoms": 108, "thickness_A": 19.3, "surface_cell": {"a": 8.8, "b": 9.42, "gamma": 90.0}}}, "ground_state": {"method": "r²SCAN", "program": "dft", "energy_above_hull_meV_per_atom": 44, "magnetic_order": "none"}, "notes_on_the_results": {"notes": ["Relaxing moves Ga atoms by up to 1.3 Å, so the values are of a face that has rearranged, and may no longer end as it was cut.", "The surface stress isn't converged with thickness: a thinner slab gives 1.3 N/m."]}, "run_times": {"this_property": ["The learned potential PET-OMat, first guess at the structure, which DFT may not use (36 atoms): 13 s on 4 vCPUs (Intel Xeon).", "The learned potential PET-OMat, screening and relaxations of candidate slabs, 4 runs: from 6.8 min (at most 128 atoms, 1 face) to 21 min (at most 200 atoms, 6 faces) on 16 vCPUs (AMD EPYC), summing to 52 min.", "r²SCAN relaxation in a fixed cell, 6 runs (4 k-points, cell with vacuum): from 45 s (72 atoms, 10 steps) to 2.9 min (180 atoms, 12 steps) on 16 vCPUs (AMD EPYC), summing to 9.8 min.", "r²SCAN single point, 9 runs (cell with vacuum): from 19 s (108 atoms, 2 k-points) to 87 s (180 atoms, 6 k-points) on 16 vCPUs (AMD EPYC), summing to 6.2 min.", "r²SCAN single point, 3 runs (36 atoms, 36 k-points): 35 to 42 s each on 4 vCPUs (AMD EPYC), summing to 1.9 min.", "r²SCAN single point with band energies, 3 runs (bands at 14 k-points, cell with vacuum): from 1.9 min (108 atoms, 9 k-points) to 2.9 min (180 atoms, 6 k-points) on 16 vCPUs (AMD EPYC), summing to 7.5 min.", "r²SCAN single point with band energies (36 atoms, 16 k-points, bands at 1 k-point): 16 s on 4 vCPUs (AMD EPYC).", "HSE06 single point with band energies (36 atoms, 16 k-points, bands at 2 k-points): 44 s on 16 vCPUs (AMD EPYC).", "HSE06 single point, 3 runs (cell with vacuum): from 97 s (72 atoms, 4 k-points) to 2.2 min (108 atoms, 2 k-points) on 16 vCPUs (AMD EPYC), summing to 6.0 min.", "Together these used 22 vCPU-hours.", "These runs were for 3 cuts of its faces together."]}}